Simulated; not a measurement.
{"formula": "Eu3Rh8B6", "space_group": "Fmmm", "property": "relaxed structure and formation energy", "method": {"name": "r²SCAN", "program": "dft", "known_error": "On alloys and other crystals with few anions or none in our tests, it missed measured formation enthalpies by 0.05 eV per atom and volumes by 1.5% on average. Its competing phases and elements may have used one too. Put on one zero, their energies agreed within 0.13 meV per atom in nine of ten, but about one magnetic run in fifty ended in another state."}, "notes": ["A learned potential took the relaxation's first steps, and DFT finished it. No distortion of lower symmetry was looked for, except any that an order of spins or orbitals brings, so the crystal may be unstable against one.", "The hull is built from a list of measured and predicted phases of these elements, in the same method. Most of those were relaxed by a learned potential and then loosely by DFT, which in a few left the potential's cell as it was.", "In our tests the cohesive energies of 22 transition metals missed by 0.4 eV per atom on average, and a compound carries its elements' errors in proportion.", "The states at the Fermi level are averaged over about 0.1 eV.", "A label such as Eu1 counts that element's sites, in the structure's order.", "Our list of phases has no other structure of this formula, so none was compared.", "r²SCAN puts Eu's filled 4f levels too high, which narrows the gap of a compound of divalent Eu or closes it, and its volume can be 5% too small. It also binds trivalent Eu too weakly, by about 0.6 eV for each Eu atom beyond its usual error, in our test against measurement.", "r²SCAN can choose the wrong magnetic order in a metal."], "values": {"formation_energy_eV_per_atom": -0.7, "energy_above_hull_meV_per_atom": 0, "cohesive_energy_eV_per_atom": 5.83, "band_gap_eV": 0.0, "states_at_fermi_level_per_eV_per_atom": 0.53, "unenhanced_sommerfeld_coefficient_mJ_per_K2_per_mol_of_atoms": 1.25, "density_g_per_cm3": 9.58, "volume_Å3_per_atom": 13.71, "magnetic_order": "ferromagnetic", "kind_of_order_is_decided_in_this_method": true, "net_moment_μB_per_formula_unit": 20.29, "dimensions_of_bonding": 3, "is_polar": false, "nearest_neighbours_Å": {"Rh–B": 2.12, "Eu–B": 2.99, "Eu–Eu": 3.1}, "neighbours": {"Eu1": "2 Eu at 3.10 Å, 12 Rh (4 at 3.14 and 8 at 3.18 Å) and 6 B (4 at 3.21 and 2 at 3.29 Å)", "Eu2": "8 B (2 at 2.99, 4 at 3.20 and 2 at 3.34 Å), 10 Rh (4 at 3.06, 2 at 3.20 and 4 at 3.27 Å) and 3 Eu (1 at 3.10 and 2 at 3.62 Å)", "Rh1": "4 B at 2.12 Å, 4 Rh (2 at 2.77 and 2 at 2.82 Å) and 4 Eu at 3.06 Å", "Rh2": "4 B (2 at 2.14 and 2 at 2.21 Å), 5 Rh (4 at 2.83 and 1 at 2.97 Å) and 4 Eu (2 at 3.14 and 2 at 3.20 Å)", "Rh3": "4 B (2 at 2.17 and 2 at 2.20 Å), 6 Rh at 2.77 to 2.90 Å and 4 Eu (2 at 3.18 and 2 at 3.27 Å)", "B1": "6 Rh (4 at 2.17 and 2 at 2.21 Å) and 3 Eu (2 at 3.21 and 1 at 3.29 Å)", "B2": "5 Rh (2 at 2.12, 1 at 2.14 and 2 at 2.20 Å) and 3 Eu (1 at 2.99 and 2 at 3.20 Å)"}, "lowest_mixture_of_other_formulas": [{"formula": "Eu5Rh14B10", "space_group": "Fmmm", "share_of_atoms": 0.569, "formation_energy_eV_per_atom": -0.693, "structure_is_by_analogy": true}, {"formula": "Eu2Rh5B4", "space_group": "Fmmm", "share_of_atoms": 0.431, "formation_energy_eV_per_atom": -0.71, "structure_is_from": "the Materials Project"}], "energy_above_that_mixture_meV_per_atom": 0}, "measured": ["Measured at an unlisted temperature: a = 5.537 Å, b = 9.847 Å and c = 17.099 Å (Jung, Journal of the Less Common Metals, 1990; COD 1511602). The relaxed volume is the same. In the measured cell, the relaxed fractional coordinates put every atom within 0.02 Å of its measured place.", "Measured: volume 13.71 Å³/atom (diffraction)."], "structure": {"cell": {"a": 5.534, "b": 9.857, "c": 17.089}, "sites": [["Eu", "4a", 0, 0, 0], ["Eu", "8i", 0, 0, 0.1815], ["Rh", "8f", 0.25, 0.25, 0.25], ["Rh", "8i", 0, 0, 0.4131], ["Rh", "16j", 0.25, 0.25, 0.0848], ["B", "8h", 0, 0.334, 0], ["B", "16m", 0, 0.1617, 0.3293]], "relaxed_in": "r²SCAN", "before_relaxation": {"source": "a measured one from the Crystallography Open Database", "space_group": "Fmmm", "cell": {"a": 5.537, "b": 9.847, "c": 17.099}, "sites": [["Eu", "4a", 0, 0, 0], ["Eu", "8i", 0, 0, 0.1821], ["Rh", "8f", 0.25, 0.25, 0.25], ["Rh", "8i", 0, 0, 0.4135], ["Rh", "16j", 0.25, 0.25, 0.0846], ["B", "8h", 0, 0.335, 0], ["B", "16m", 0, 0.163, 0.3302]]}}, "notes_on_the_results": {"notes": ["The formation energy is relative to distorted bcc Eu (antiferromagnetic in r²SCAN), fcc Rh and α-rhombohedral B.", "The relaxed crystal is itself among the listed phases, one from the Materials Project, and the Materials Project or the COD lists a sample in its space group."]}, "run_times": {"relaxation_and_ground_state": ["r²SCAN single point (17 atoms, 48 k-points, spin-polarised): 23 s on 4 vCPUs (AMD EPYC).", "r²SCAN single point, 15 runs (spin-polarised): from 12 s (17 atoms, 192 k-points, light settings) to 2.7 min (34 atoms, 96 k-points, light settings) on 16 vCPUs (AMD EPYC), summing to 12 min.", "r²SCAN relaxation (17 atoms, 192 k-points, spin-polarised, 5 steps): 29 s on 16 vCPUs (AMD EPYC).", "r²SCAN single point with band energies (17 atoms, 480 k-points, bands at 200 k-points, spin-polarised): 47 s on 16 vCPUs (AMD EPYC).", "Together these used 3.6 vCPU-hours."]}}